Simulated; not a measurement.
{"title": "Diffusion of La through CuAl₂, by Al vacancies", "series": ["Guests in CuAl₂, on the Al site", "La in intermetallic compounds, on a host atom's site"], "method": "Plane-wave PAW DFT in our DFT code, in a neutral periodic cell of the ideal crystal, of fixed size, at 0 K, with no zero-point energy or spin–orbit coupling. The learned potential PET-MAD-S 1.6 proposed starting structures, and gives none of the values. r²SCAN relaxed them with quicker settings: a 2×2×2 k-mesh, a smearing of 0.2 eV, coarser grids, larger cores for a host's late metals, and plane waves that fade out around 390 eV. r²SCAN's energies are single points at those structures, on a 6×6×5 mesh (interpolated from a coarser one) with that cutoff at 450 eV and a search for lower electronic and magnetic states, and are extrapolated from a smearing of 0.1 eV to none. PBEsol, RPBE and optB86b-vdW gave single points on the coarse mesh, with spin only where r²SCAN has moments and with those structures stretched to each one's own lattice, and take r²SCAN's correction for the mesh.", "search": "The potential found 23 forms and tried 86 paths between them. r²SCAN then made 22 relaxations, screened the saddles that could matter by single points, and made 11 climbing-image elastic bands, from bent starts. No saddle's vibrations were calculated. The search allows one vacancy, within 5.9 Å of the guest, and at most one host atom on a wrong site, so it leaves out clusters of vacancies. This is diffusion through the perfect lattice, while in a real film grain boundaries are often much faster.", "definitions": "The migration barrier is the highest saddle of the lowest path found on which the guest can travel without end, over the defect's lowest form. The pair has to travel as a whole, so the vacancy must also get round the guest, or leave it and come back. A binding energy is positive where the two attract. The activation energies are the highest saddle over the lone guest on its site, with and without the cost of making the vacancy, and hold at low temperature while few guests are paired. But where a vacancy costs less than the binding energy, most guests on these sites are paired in equilibrium, so the one with equilibrium vacancies counts from the pair, and equals the migration barrier. Clusters aren't allowed for. A guest that prefers another sort of site has to pay that difference too. A removed host atom goes to a reservoir at either of two limits. Each is where the host meets that pure element (face-centred cubic Cu; face-centred cubic Al) or, if that comes first, where the other element's vacancies cost nothing. Each method has its own limits, which are named as in r²SCAN. These are outer bounds, which ignore antisites, the host's other compounds and any that the guest would form. A relaxation volume is by how much the defect would swell the crystal at a fixed shape (which the bulk modulus also assumes), and directions are on the conventional cell's three axes.", "known_errors": "Against measurements, the main method's activation energies with equilibrium vacancies, taken at a pure element's chemical potential or midway between the two and not at these records' narrower limits, were 51% off on average (2.25 eV, and at worst 101% too high, for Mo in MoSi₂) for 10 cases in TiC, ZrC, NbC, NiAl, MoSi₂, TiSi₂, CoSi₂ and TiN, and 9 were too high. That misses our mark for the values. The other functionals erred alike. The cell's size and the search's limits explain a part. The rest, which wasn't tested, is probably that real samples are off stoichiometry, and diffuse by clusters of defects or along boundaries. So diffusion in a real film may be many decades faster. The barrier wasn't checked apart from the other terms. In tests, a final mesh 1.6 times as dense moved 9 barriers by 0.01 eV on average (0.4% of their size, and 0.03 eV at most), and 21 vacancies' formation energies by 0.03 eV on average (1.4% of their size, and 0.13 eV at most). Cells of twice the size moved 14 barriers by 0.09 eV on average (3.0% of their size, and 0.39 eV at most), and 12 vacancies' formation energies by 0.07 eV on average (2.3% of their size, and 0.29 eV at most). VASP in our DFT code's place moved 7 barriers by 0.01 eV on average (0.3% of their size, and 0.02 eV at most), and 4 vacancies' formation energies by 0.01 eV on average (0.3% of their size, and 0.02 eV at most). The search can miss a lower path or form. Of 53 routes that a test searched again, twice as hard and with other potentials, 4 ended with a saddle or a resting form over 0.1 eV lower, and 2 with one that much higher, by up to 23% of the barrier. Binding energies are less sure in proportion. The denser mesh moved 7 of them by 0.03 eV on average (9% of their size, and 0.06 eV at most), and the larger cells moved 10 by 0.04 eV (10%, and 0.14 eV at most).", "host": {"name": "CuAl₂", "structure": "the θ phase", "space_group": "I4/mcm (140)", "r²SCAN lattice constants, Å": [6.001, 6.001, 4.801], "r²SCAN bulk modulus, GPa": 114, "supercell": "96 sites, at least 12 Å from their images", "formation energy, eV per atom": {"r²SCAN": -0.16, "PBEsol": -0.17, "RPBE": -0.15, "optB86b-vdW": -0.16}, "r²SCAN mean Bader charges, e": {"Cu": -2.1, "Al": 1.06}, "r²SCAN chemical potentials, in eV from the pure elements'": {"Cu-rich": {"Cu": 0.0, "Al": -0.24}, "Al-rich": {"Cu": -0.48, "Al": 0.0}}}, "values": {"migration barrier, eV": {"r²SCAN": 2.15, "PBEsol": 2.15, "RPBE": 2.0, "optB86b-vdW": 2.01}, "vacancy's formation energy, eV": {"against pure Al": {"r²SCAN": 1.33, "PBEsol": 1.5, "RPBE": 1.3, "optB86b-vdW": 1.4}, "Cu-rich": {"r²SCAN": 1.09, "PBEsol": 1.24, "RPBE": 1.07, "optB86b-vdW": 1.16}, "Al-rich": {"r²SCAN": 1.33, "PBEsol": 1.5, "RPBE": 1.3, "optB86b-vdW": 1.4}}, "activation energy with equilibrium vacancies, eV": {"Cu-rich": {"r²SCAN": 2.15, "PBEsol": 2.15, "RPBE": 2.0, "optB86b-vdW": 2.01}, "Al-rich": {"r²SCAN": 2.15, "PBEsol": 2.15, "RPBE": 2.0, "optB86b-vdW": 2.01}}, "binding energy of the lowest pair, eV": {"r²SCAN": 1.71, "PBEsol": 1.72, "RPBE": 1.54, "optB86b-vdW": 1.61}, "activation energy at a fixed concentration of vacancies, eV": {"r²SCAN": 0.45, "PBEsol": 0.43, "RPBE": 0.45, "optB86b-vdW": 0.41}, "the path's highest hop that moves the guest": {"in which": "the guest moves 2.91 Å", "its top over the lowest pair, eV": {"r²SCAN": 1.8, "PBEsol": 1.73, "RPBE": 1.67, "optB86b-vdW": 1.69}}, "directions": "That barrier is for travel along [0 0 1] or any equivalent. A vacancy that goes further than 5.9 Å from the guest wasn't tried, and might open more directions at that barrier.", "migration barrier within the (1 1 0) plane or any equivalent (an upper bound), eV": {"r²SCAN": 2.31, "PBEsol": 2.21, "RPBE": 2.0, "optB86b-vdW": 2.05}, "migration barrier in all three dimensions (an upper bound), eV": {"r²SCAN": 2.39, "PBEsol": 2.44, "RPBE": 2.16, "optB86b-vdW": 2.23}, "agreement": "r²SCAN, PBEsol, RPBE and optB86b-vdW put the migration barrier from 2.00 to 2.15 eV, a spread of 7% of r²SCAN's value."}, "rates": {"about": "Each is log₁₀ of a rate in s⁻¹, as ν exp(−E/kT) with that functional's energy. ν is 4 THz, the frequency in a sine-shaped well of the limiting hop's r²SCAN height, length and mass. That leaves out the entropy and the number of equivalent hops, which can add two or more decades, and an error of 0.1 eV is 0.75 decades at 400 °C.", "one pair's passages over the highest saddle": {"100 °C": {"r²SCAN": -16.5, "PBEsol": -16.4, "RPBE": -14.3, "optB86b-vdW": -14.6}, "400 °C": {"r²SCAN": -3.5, "PBEsol": -3.5, "RPBE": -2.3, "optB86b-vdW": -2.5}, "800 °C": {"r²SCAN": 2.5, "PBEsol": 2.5, "RPBE": 3.2, "optB86b-vdW": 3.1}}}, "the lowest form, in r²SCAN": {"form": "The guest lies off the sites, 1.34 Å from the nearest. Empty sites: Al (1.3 Å from the guest), Al (1.4 Å from the guest).", "guest's nearest atoms' distances, Å": {"Al": [2.98, 2.98, 2.98, 2.98, 3.1, 3.1, 3.57, 3.57, 3.57, 3.57], "Cu": [3.21, 3.21, 3.21, 3.21, 3.21, 3.21, 3.21, 3.21]}, "guest's moment, μB": 0.0, "relaxation volume, Å³": 8.6, "atoms around the guest (x y z from it, Å)": "Al 0.99 0.99 2.63; Al -0.99 -0.99 2.63; Al -0.99 -0.99 -2.63; Al 0.99 0.99 -2.63; Al 2.19 2.19 0.00; Al -2.19 -2.19 0.00; Cu -0.08 -2.98 1.21; Cu -2.98 -0.08 1.21; Cu -0.08 -2.98 -1.21; Cu 0.08 2.98 1.21; Cu 0.08 2.98 -1.21; Cu 2.98 0.08 1.21; Cu 2.98 0.08 -1.21; Cu -2.98 -0.08 -1.21"}, "the highest saddle, in r²SCAN": {"on a hop in which": "an atom of Al moves 2.53 Å", "guest's nearest atoms' distances, Å": {"Cu": [2.92, 2.92, 2.92, 2.92, 3.7, 3.7, 3.7, 3.71], "Al": [2.99, 3.03, 3.03, 3.04, 3.04, 3.11, 3.11, 3.27, 3.33, 3.7, 3.7]}, "guest's moment, μB": 0.0, "relaxation volume, Å³": 21.4, "atoms around the guest (x y z from it, Å)": "Cu 2.58 0.58 1.23; Cu -0.58 -2.58 1.23; Cu -0.59 -2.58 -1.24; Cu 2.58 0.59 -1.24; Al -2.11 2.11 -0.01; Al -1.51 -0.44 2.59; Al 0.44 1.51 2.59; Al 0.43 1.50 -2.60; Al -1.50 -0.43 -2.60; Al 1.61 2.66 0.00; Al -2.66 -1.61 0.00; Al 1.54 -1.54 -2.44; Al 1.59 -1.59 2.45"}, "path": {"about": "Energies here are r²SCAN's with the quicker settings, over form A, which is the lowest with the final ones. These hops can be repeated without end, and each round advances the guest by 2.4 Å along [0 0 1] on average.", "forms": {"A": {"energy, eV": 0.0, "form": "The guest lies off the sites, 1.34 Å from the nearest. Empty sites: Al (1.3 Å from the guest), Al (1.4 Å from the guest)."}, "B": {"energy, eV": 1.44, "form": "The guest is on a site of Al, 0.33 Å from its centre. Empty site: Al (2.9 Å from the guest)."}, "C": {"energy, eV": 1.73, "form": "The guest is on a site of Al, 0.58 Å from its centre. Empty or shared sites: Al (2.1 Å from the guest), Al (5.4 Å from the guest). An atom of Al (3.0 Å from the guest) lies off the sites, 2.42 Å from an atom of Cu."}, "D": {"energy, eV": 1.67, "form": "The guest is on a site of Al, 0.59 Å from its centre. Empty or shared sites: Al (2.1 Å from the guest), Al (6.4 Å from the guest). An atom of Al (3.0 Å from the guest) lies off the sites, 2.42 Å from an atom of Cu."}}, "hops": [{"from": "B", "to": "C", "in which": "an atom of Al moves 2.6 Å", "top, eV": 2.01}, {"from": "C", "to": "D", "in which": "an atom of Al moves 2.53 Å", "top, eV": 2.24}, {"from": "D", "to": "C", "in which": "an atom of Al moves 2.53 Å", "top, eV": 2.24}, {"from": "C", "to": "B", "in which": "an atom of Al moves 2.6 Å", "top, eV": 2.01}, {"from": "B", "to": "B", "in which": "the guest moves 2.91 Å", "top, eV": 1.82}]}, "run_times": ["r²SCAN relaxation of the perfect supercell, in our DFT code (96 atoms): 31 s on 16 vCPUs (AMD EPYC).", "r²SCAN single points at the full cutoff, on the fine mesh with a search for lower electronic states, and on the coarse mesh, in our DFT code, 2 runs (95 to 96 atoms): 381 to 420 s each on 16 vCPUs (AMD EPYC).", "single points in PBEsol, RPBE, optB86b-vdW, in our DFT code, 2 runs (95 to 96 atoms): 53 to 61 s each on 8 vCPUs (AMD EPYC).", "relaxations of a reference crystal or molecule in each functional, in our DFT code, 8 runs (1 to 6 atoms): 5 to 119 s each on 8 vCPUs (AMD EPYC).", "a search for forms and paths with the learned potential PET-MAD-S 1.6, which only proposes structures (95 atoms): 799 s on 8 vCPUs (Intel Xeon).", "a stretch of the search for the lowest path, which is many r²SCAN relaxations and elastic bands, in our DFT code (95 atoms): 141 s on one H100.", "r²SCAN single points at the full cutoff, on the fine mesh with a search for lower electronic states, and on the coarse mesh, in our DFT code, 9 runs (95 to 96 atoms): 23 to 27 s each on one H100.", "single points in PBEsol, RPBE, optB86b-vdW, in our DFT code, 2 runs (95 to 96 atoms): 11 to 33 s each on one H100.", "a search for single sites' forms with the learned potential PET-MAD-S 1.6, which only proposes structures, 2 runs (95 to 96 atoms): 83 to 171 s each on 4 vCPUs (AMD EPYC, Intel Xeon).", "r²SCAN relaxations of one site, in our DFT code, 2 runs (95 to 96 atoms): 32 to 47 s each on 8 vCPUs (AMD EPYC)."]}